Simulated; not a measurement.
{"material": "amorphous SiO₂/largely crystalline HfO₂ with an oxide layer of 50% Be and 50% Mg, at 10.9×10¹⁴ cations/cm²", "family": "thinner and thicker dipole layers between amorphous silica and largely crystalline hafnia", "design": {"dopant": "Be", "codopant": "Mg", "share": 50, "cations": 12}, "added_cations_1e14_per_cm2": {"Be": 5.44, "Mg": 5.44}, "method": "Learned potentials made this structure. NEP89 quenched the two films, and PET-MAD relaxed them, and then, with every mass set to 25 u, melted the middle of the stack at 5000 K, held it at 3200 K for 4.5 ps, cooled it to 1400 K in 9 ps and then to 100 K, and relaxed it. r²SCAN at 500 eV (PAW, Γ point, dipole correction) then relaxed it for up to 12 steps, towards 0.12 eV/Å. Atoms tagged 0 stayed where the potentials put them, and those tagged 2 moved as one body. The undoped stacks' and crystalline oxides' values were calculated beforehand in the DFT code, with the same PAW files. A threshold shift is the vacuum step of a blank, which is the same stack with a layer of HfO₂, less this stack's. The blank's layer has as many cations as this one. What HSE06 adds to the blank is taken from a blank with eight. No cell was tested for whether bonds still join the silica to the hafnia.", "check_against_measurements": "At this dose the method failed its check. With La, Al and Y, mean shifts from the blank were 0.37 V off, where predicting no shift gives 0.29, though the three came out in the measured order. From the stack with no layer, which wasn't the check's zero, they were 0.20 V off. The measured values were interpolated or scaled from other doses, and the other elements and quantities are unchecked at this one. No measured shift was compared for Be. Measured with Mg alone, in other stacks: −0.2 V (Ritzenthaler et al., ICICDT 2015) and −0.5 V (Sato et al., VLSI Symposium 2008), both at unknown doses.", "limits": "There is no silicon channel, gate metal or fixed charge, and the layer was put at the interface by hand. The potentials have no explicit long-range electrostatics. PET-MAD's energies favour large dipoles more than r²SCAN's do, so it probably exaggerates differences between layers. The slab's free faces can set its gap. The melt's height is fixed by an assumed volume for each oxide, which the added thickness mostly repeats.", "note": "This is one small glass. Its step scatters from glass to glass by 0.6 to 1.2 V, depending on the layer, so only the mean of many is a prediction. A state's shares are as the DFT code divides it among the atoms, and another division would give other shares.", "zero_of_the_shifts": "The blank only adds HfO₂ to HfO₂, which should shift nothing, yet its vacuum step lies 0.41 ± 0.05 V from that of the stack with no layer, for an unknown cause. So the zero of these shifts is unsure by about that much, and those from the blank were mostly more negative than the measured ones. This layer's mean shift is negative from the blank and positive from the stack with no layer, so the calculation doesn't show which way it moves a threshold.", "threshold_shift_of_all_cells_V": {"mean": -0.399, "standard_error": 0.084, "cells": 128, "mean_from_the_stack_with_no_layer": 0.011}, "r2SCAN": {"vacuum_step_hafnia_less_silica_eV": -1.933, "slab_gap_eV": 4.108, "highest_filled_state_shares": {"O": 0.95, "Si": 0.04, "Hf": 0.0, "Be": 0.0, "Mg": 0.0}, "lowest_empty_state_shares": {"O": 0.39, "Si": 0.0, "Hf": 0.6, "Be": 0.0, "Mg": 0.0}, "threshold_shift_V": -0.091, "largest_force_left_eV_per_angstrom": 0.248, "dopants": {"Be": {"effective_coordination_number": 3.58, "oxygen_bond_angstrom": 1.6, "share_of_its_oxygens_on_Si": 0.37, "share_of_its_oxygens_on_Hf": 0.68}, "Mg": {"effective_coordination_number": 4.23, "oxygen_bond_angstrom": 2.045, "share_of_its_oxygens_on_Si": 0.87, "share_of_its_oxygens_on_Hf": 0.48}}, "Si_O_Si_bridges": 37, "oxygens_on_one_Si": 23, "O_O_bonds": 0}, "structure_from_the_learned_potentials": {"cell_angstrom": [10.5, 10.5, 28.0], "elements": "O Si Si Si O O O Si O O O O O O O Si O O Si Si O O Si O O Si O O Si O Si O Si O Si O O O Si O O O O O Si Si O O O Si O O O O Si O O Si O O O O O Si O Si O Si Si Si O O O O O Hf O Hf O O Hf Hf Hf Hf Hf O O O Hf O O O O Hf O Hf O O O O O O O O O O O O O Hf O Hf Hf O Hf Hf O O O O Hf Hf O O O Hf O O Hf O Hf Hf Hf O O O Hf O O O O Hf O O Be Mg Be Be Mg O O O Be Mg Be O O Be O Mg O O O O Mg O O Mg", "tags": "111010100110101011000100100011101000011111101111011010101000010100111010111121111111212121222221221212221222122122211111211122211122221122122121111111111111111111111111", "positions_angstrom": [[1.926, 8.726, 17.015], [6.872, 9.768, 10.212], [2.534, 8.101, 15.647], [6.634, 8.382, 7.29], [4.637, 0.052, 12.998], [3.826, 2.789, 8.605], [7.491, 0.775, 10.34], [9.465, 2.589, 8.057], [0.504, 2.255, 7.594], [1.747, 6.819, 15.038], [1.184, 8.757, 9.688], [0.215, 10.23, 7.551], [7.887, 8.966, 11.234], [9.564, 5.928, 5.87], [5.274, 9.86, 10.583], [0.152, 10.073, 5.916], [0.128, 4.538, 10.902], [6.835, 3.181, 10.858], [8.408, 1.641, 5.621], [4.251, 2.934, 7.065], [5.741, 6.997, 7.291], [2.622, 10.019, 11.431], [5.97, 5.375, 7.212], [7.142, 5.053, 6.149], [8.141, 5.213, 10.237], [5.689, 0.572, 5.883], [8.088, 7.968, 6.746], [10.138, 7.206, 8.18], [8.097, 2.208, 10.819], [2.141, 5.709, 12.268], [6.488, 4.747, 10.344], [8.391, 1.663, 7.255], [3.843, 3.113, 10.181], [6.766, 9.087, 8.732], [2.854, 0.858, 5.928], [1.548, 0.157, 5.256], [4.211, 0.313, 5.213], [1.124, 0.949, 9.793], [0.537, 7.341, 9.524], [6.265, 5.867, 11.608], [4.139, 1.777, 11.186], [9.172, 8.482, 13.649], [4.764, 4.352, 10.513], [4.683, 4.481, 6.766], [7.517, 0.556, 14.419], [2.862, 2.988, 15.689], [5.935, 4.974, 16.791], [9.27, 2.409, 9.637], [3.076, 2.492, 6.003], [5.767, 6.168, 13.101], [1.686, 6.139, 9.619], [6.43, 4.784, 8.648], [10.032, 7.02, 10.806], [9.149, 4.119, 7.661], [9.35, 5.591, 11.173], [2.651, 0.53, 7.538], [0.024, 9.826, 11.867], [9.586, 7.378, 6.647], [9.504, 0.503, 5.222], [8.792, 3.213, 5.222], [6.974, 1.133, 5.032], [2.299, 3.57, 10.605], [6.045, 9.573, 6.377], [4.128, 0.074, 11.469], [5.433, 1.809, 6.919], [8.686, 4.574, 6.167], [9.112, 2.571, 12.049], [9.0, 9.461, 12.37], [1.69, 5.123, 10.888], [1.196, 0.878, 8.172], [8.3, 0.291, 13.033], [10.424, 8.464, 5.75], [8.319, 2.484, 19.254], [6.718, 7.732, 17.164], [1.504, 2.558, 19.315], [8.177, 8.049, 15.344], [10.165, 1.165, 21.153], [3.097, 4.32, 18.954], [1.468, 7.707, 19.37], [8.455, 4.933, 18.655], [6.202, 3.611, 15.268], [10.144, 3.648, 18.766], [10.195, 8.756, 18.49], [6.875, 8.92, 18.792], [6.665, 4.944, 22.541], [4.858, 8.084, 19.072], [4.917, 8.896, 22.906], [5.06, 2.448, 19.244], [4.917, 7.528, 21.436], [7.838, 4.076, 14.346], [3.161, 3.694, 20.956], [6.665, 6.412, 21.147], [10.169, 3.693, 20.959], [10.165, 4.942, 22.544], [3.163, 1.164, 21.15], [8.171, 1.135, 17.661], [4.912, 3.647, 22.906], [1.418, 8.893, 22.907], [10.373, 6.734, 17.816], [10.164, 6.412, 21.151], [3.605, 0.379, 18.208], [1.417, 3.646, 22.918], [1.414, 0.835, 22.968], [8.415, 0.839, 22.967], [1.176, 10.212, 18.875], [8.412, 6.091, 22.965], [6.672, 3.691, 20.958], [4.916, 0.837, 22.96], [5.011, 5.17, 19.11], [4.916, 2.278, 21.435], [6.673, 8.941, 20.952], [1.764, 1.308, 17.816], [1.414, 7.527, 21.433], [1.414, 6.089, 22.965], [8.416, 7.53, 21.433], [0.386, 5.228, 15.31], [6.258, 0.225, 18.111], [4.127, 7.761, 16.006], [8.582, 1.063, 15.589], [2.953, 6.106, 17.863], [10.165, 10.19, 22.539], [2.934, 9.028, 18.803], [8.589, 10.084, 18.9], [6.887, 2.675, 17.076], [3.167, 6.413, 21.151], [6.668, 10.193, 22.537], [10.167, 8.942, 20.951], [8.479, 7.585, 19.27], [6.6, 3.888, 18.72], [1.204, 4.999, 19.206], [1.414, 2.28, 21.442], [8.417, 2.282, 21.44], [3.164, 10.189, 22.537], [8.42, 3.647, 22.917], [2.37, 4.367, 15.057], [0.103, 4.075, 16.855], [3.164, 4.942, 22.542], [6.669, 1.164, 21.148], [9.153, 6.248, 15.268], [4.917, 6.089, 22.968], [8.419, 8.896, 22.909], [4.964, 6.592, 17.473], [3.164, 8.941, 20.95], [9.307, 8.96, 16.693], [9.033, 6.331, 18.472], [4.832, 1.939, 13.232], [4.992, 1.087, 18.47], [1.195, 10.005, 10.545], [4.78, 8.984, 14.205], [1.725, 1.78, 15.763], [10.178, 1.727, 17.605], [4.568, 7.235, 13.283], [8.232, 5.628, 14.071], [0.39, 2.548, 10.843], [9.093, 3.725, 13.252], [6.792, 9.64, 14.878], [6.501, 1.794, 14.206], [1.321, 6.373, 18.445], [10.363, 3.651, 14.203], [10.249, 2.288, 15.594], [7.004, 6.668, 14.068], [3.106, 3.095, 17.33], [9.071, 5.349, 12.739], [4.255, 2.565, 15.008], [1.6, 9.13, 12.861], [2.668, 9.17, 14.448], [5.139, 4.793, 13.842], [3.208, 5.758, 13.83]]}, "structure_after_r2SCAN": {"cell_angstrom": [10.5, 10.5, 28.0], "elements": "O Si Si Si O O O Si O O O O O O O Si O O Si Si O O Si O O Si O O Si O Si O Si O Si O O O Si O O O O O Si Si O O O Si O O O O Si O O Si O O O O O Si O Si O Si Si Si O O O O O Hf O Hf O O Hf Hf Hf Hf Hf O O O Hf O O O O Hf O Hf O O O O O O O O O O O O O Hf O Hf Hf O Hf Hf O O O O Hf Hf O O O Hf O O Hf O Hf Hf Hf O O O Hf O O O O Hf O O Be Mg Be Be Mg O O O Be Mg Be O O Be O Mg O O O O Mg O O Mg", "tags": "111010100110101011000100100011101000011111101111011010101000010100111010111121111111212121222221221212221222122122211111211122211122221122122121111111111111111111111111", "positions_angstrom": [[1.612, 8.832, 16.684], [6.978, 9.704, 10.204], [2.464, 8.052, 15.51], [6.634, 8.382, 7.29], [4.658, 0.092, 12.945], [3.826, 2.789, 8.605], [7.541, 0.733, 10.329], [9.465, 2.589, 8.057], [0.504, 2.255, 7.594], [1.865, 6.639, 14.983], [1.343, 8.667, 9.615], [0.215, 10.23, 7.551], [8.063, 8.84, 11.076], [9.564, 5.928, 5.87], [5.415, 9.754, 10.669], [0.152, 10.073, 5.916], [0.232, 4.506, 10.897], [6.917, 3.151, 10.895], [8.408, 1.641, 5.621], [4.251, 2.934, 7.065], [5.741, 6.997, 7.291], [2.765, 9.821, 11.311], [5.97, 5.375, 7.212], [7.142, 5.053, 6.149], [8.225, 5.154, 10.18], [5.689, 0.572, 5.883], [8.088, 7.968, 6.746], [10.138, 7.206, 8.18], [8.162, 2.149, 10.814], [2.21, 6.043, 12.088], [6.558, 4.712, 10.316], [8.391, 1.663, 7.255], [3.895, 3.087, 10.167], [6.766, 9.087, 8.732], [2.854, 0.858, 5.928], [1.548, 0.157, 5.256], [4.211, 0.313, 5.213], [1.169, 0.898, 9.803], [0.62, 7.294, 9.439], [6.316, 5.9, 11.5], [4.176, 1.692, 11.056], [9.234, 8.279, 13.518], [4.854, 4.278, 10.542], [4.683, 4.481, 6.766], [7.686, 0.388, 14.146], [2.998, 2.752, 15.397], [6.121, 4.672, 16.601], [9.314, 2.391, 9.633], [3.076, 2.492, 6.003], [5.847, 6.032, 13.025], [1.728, 6.047, 9.46], [6.43, 4.784, 8.648], [10.16, 6.957, 10.76], [9.149, 4.119, 7.661], [9.43, 5.544, 11.111], [2.651, 0.53, 7.538], [0.246, 9.537, 11.79], [9.586, 7.378, 6.647], [9.504, 0.503, 5.222], [8.792, 3.213, 5.222], [6.974, 1.133, 5.032], [2.408, 3.612, 10.703], [6.045, 9.573, 6.377], [4.195, -0.001, 11.412], [5.433, 1.809, 6.919], [8.686, 4.574, 6.167], [9.204, 2.489, 12.022], [9.204, 9.251, 12.222], [1.756, 5.162, 10.815], [1.196, 0.878, 8.172], [8.525, 0.12, 12.807], [10.424, 8.464, 5.75], [8.527, 2.111, 18.935], [6.754, 7.404, 16.817], [1.724, 2.189, 18.979], [8.17, 7.869, 15.156], [10.391, 0.752, 20.82], [3.228, 3.935, 18.664], [1.703, 7.36, 19.006], [8.685, 4.591, 18.364], [6.361, 3.352, 15.097], [10.321, 3.23, 18.493], [10.426, 8.544, 18.311], [7.168, 8.568, 18.455], [6.891, 4.531, 22.208], [5.102, 7.676, 18.856], [5.142, 8.483, 22.573], [5.291, 2.056, 18.917], [5.142, 7.115, 21.102], [7.984, 3.936, 14.237], [3.386, 3.28, 20.622], [6.89, 5.998, 20.814], [10.394, 3.28, 20.625], [10.39, 4.529, 22.211], [3.388, 0.751, 20.817], [8.399, 0.677, 17.368], [5.138, 3.233, 22.573], [1.643, 8.479, 22.574], [10.599, 6.456, 17.438], [10.39, 5.999, 20.818], [3.828, 0.033, 17.834], [1.642, 3.232, 22.585], [1.64, 0.422, 22.635], [8.64, 0.426, 22.634], [1.472, 9.916, 18.796], [8.637, 5.677, 22.632], [6.898, 3.278, 20.625], [5.142, 0.424, 22.627], [5.16, 4.806, 18.855], [5.141, 1.865, 21.101], [6.898, 8.528, 20.619], [1.949, 0.905, 17.472], [1.64, 7.114, 21.1], [1.639, 5.676, 22.632], [8.641, 7.116, 21.1], [0.474, 5.094, 15.254], [6.483, -0.156, 17.806], [3.888, 7.877, 16.409], [8.773, 0.83, 15.3], [3.089, 5.669, 17.532], [10.39, 9.776, 22.205], [3.161, 8.683, 18.395], [8.816, 9.822, 18.884], [7.09, 2.314, 16.794], [3.392, 6.0, 20.818], [6.893, 9.779, 22.204], [10.393, 8.528, 20.618], [8.72, 7.212, 18.94], [6.813, 3.529, 18.427], [1.348, 4.659, 18.928], [1.64, 1.867, 21.109], [8.642, 1.869, 21.107], [3.39, 9.776, 22.204], [8.646, 3.234, 22.584], [2.481, 4.164, 14.833], [0.247, 3.727, 16.623], [3.389, 4.528, 22.209], [6.894, 0.75, 20.814], [9.238, 6.103, 15.179], [5.142, 5.676, 22.635], [8.644, 8.482, 22.575], [5.063, 6.245, 17.321], [3.39, 8.528, 20.617], [8.998, 8.917, 16.712], [9.278, 5.984, 18.122], [5.064, 1.981, 12.92], [5.219, 0.728, 18.1], [1.315, 9.908, 10.527], [4.836, 8.992, 14.028], [1.888, 1.528, 15.412], [10.399, 1.307, 17.307], [4.666, 7.094, 13.373], [8.329, 5.481, 13.997], [0.456, 2.505, 10.859], [9.209, 3.643, 13.16], [6.876, 9.51, 14.605], [6.714, 1.649, 13.902], [1.496, 6.014, 18.145], [10.52, 3.576, 14.024], [10.423, 2.064, 15.302], [7.087, 6.487, 13.983], [3.258, 2.746, 17.032], [9.146, 5.29, 12.663], [4.421, 2.402, 14.738], [1.891, 8.388, 12.426], [2.782, 8.877, 14.175], [5.25, 4.608, 13.646], [3.269, 5.614, 13.711]]}, "run_times": ["melt and quench of 2 cells with the learned potential PET-MAD, 64 runs (168 atoms): 2,767 to 6,503 s each on 4 vCPUs (AMD EPYC, Intel Xeon).", "r²SCAN relaxation, 128 runs (168 atoms): 121 to 727 s each on 16 vCPUs (AMD EPYC, Intel Xeon).", "HSE06 single point, 4 runs (168 atoms): 395 to 955 s each on 16 vCPUs (AMD EPYC, Intel Xeon)."]}